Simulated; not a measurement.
{"formula": "RbTbTe2", "space_group": "R-3m", "property": "relaxed structure and formation energy", "method": {"name": "r²SCAN+rVV10", "program": "our DFT code"}, "notes": ["A learned potential took the relaxation's first steps, and DFT finished it. No distortion of lower symmetry was looked for, except any that an order of spins or orbitals brings, so the crystal may be unstable against one.", "The values with spin–orbit coupling rest on a further run, with no atom moved. All the others leave it out. In our tests on six compounds, our DFT code and VASP differed by 0.01 eV per atom on average in the coupling's effect on the formation energy.", "The hull is built from a list of measured and predicted phases of these elements, in the same method. Most of those were relaxed by a learned potential and then loosely by DFT, which in a few left the potential's cell as it was.", "The formation energy is relative to bcc Rb, hcp Tb (taken without spin, though weak 5d moments would lower that metal by about 20 meV per atom in r²SCAN with 4f frozen) and trigonal Te.", "Tb is calculated as trivalent, with its 4f electrons held in the core, so their moment and levels are left out. Its PAW file is pslibrary's, regenerated with an added f projector that was set by agreement with VASP.", "Holding 4f in the core leaves false steps in formation energy from one lanthanide to the next. The energy above the hull mostly cancels these steps. A frozen 4f shell overstates the lanthanides' contraction. In our r²SCAN tests against measured cells, insulators' volumes were typically 2% too large with Pr or Nd and 1 to 2% too small with Dy to Tm, against 0.5% too large with Y, La or Lu.", "The gap in r²SCAN+rVV10 is typically 20 to 30% too narrow, by our tests.", "With spin–orbit coupling a gap in r²SCAN+rVV10 is usually too narrow, so it needn't be nearer the real one than the gap without.", "Its values with spin–orbit coupling are our DFT code's without it, plus the changes that VASP finds in r²SCAN, since our DFT code can't add it with our PAW files that hold 4f electrons in the core."], "caution": "Some of these results are doubtful; see the notes after them.", "structure": {"cell": {"a": 4.493, "c": 25.31}, "sites": [["Rb", "3a", 0, 0, 0], ["Tb", "3b", 0, 0, 0.5], ["Te", "6c", 0, 0, 0.2342]], "relaxed_in": "r²SCAN+rVV10", "before_relaxation": {"source": "a calculated one, made by putting other elements into a structure from the Materials Project or the Crystallography Open Database and relaxing it with the learned potential PET-OMat", "space_group": "R-3m", "cell": {"a": 4.543, "c": 25.71}, "sites": [["Rb", "3a", 0, 0, 0], ["Tb", "3b", 0, 0, 0.5], ["Te", "6c", 0, 0, 0.2332]]}}, "values": {"formation_energy_eV_per_atom": -1.658, "energy_above_hull_meV_per_atom": 0, "band_gap_eV": 1.56, "gap_is_direct": false, "least_direct_gap_eV": 2.46, "density_g_per_cm3": 5.62, "volume_Å3_per_atom": 36.87, "magnetic_order_without_4f_moments": "none", "formation_energy_with_spin_orbit_eV_per_atom": -1.644, "band_gap_with_spin_orbit_eV": 1.26, "least_direct_gap_with_spin_orbit_eV": 2.14, "dimensions_of_bonding": 3, "is_polar": false, "nearest_neighbours_Å": {"Tb–Te": 3.11, "Rb–Te": 3.61}, "neighbours": {"Rb": "6 Te at 3.61 Å [RbTe₆ octahedron, angles 77 to 103°]", "Tb": "6 Te at 3.11 Å [TbTe₆ octahedron]", "Te": "3 Tb at 3.11 Å and 3 Rb at 3.61 Å"}, "lowest_mixture_of_other_formulas": [{"formula": "Tb2Te3", "space_group": "Fddd", "share_of_atoms": 0.625, "formation_energy_eV_per_atom": -1.684, "structure_is_from": "the Materials Project"}, {"formula": "Rb2Te", "space_group": "Pnma", "share_of_atoms": 0.375, "formation_energy_eV_per_atom": -1.198, "structure_is_from": "the Materials Project"}], "energy_above_that_mixture_meV_per_atom": -156}, "notes_on_the_results": {"notes": ["Through its 6 Te, Tb shares edges with 6 Tb. That count leaves out Rb.", "Another structure of this formula, one built by analogy with a form of RbYTe₂, in space group P6_3/mmc, lies 3 meV per atom above the crystal, which counts as a tie, and has nearly the same volume.", "The relaxed crystal is itself among the listed phases, one built by analogy with a form of RbSmTe₂.", "No moments survive from a start with parallel spins.", "The band gap is indirect, from Γ to the zone-boundary point k = (0, 0.5, 1). The least direct gap lies at the zone-boundary point k = (0, 0.5, 1). Here k is in the reciprocal axes of the conventional cell.", "In VASP's r²SCAN, the gap with spin–orbit coupling is 1.31 eV, against 1.61 eV without it. Its band edges weren't searched for again with spin–orbit coupling, so its gap with that may be too wide."], "on_the_method": {"known_error": "On compounds with a large volume per atom in our tests, it missed measured formation enthalpies by 0.06 eV per atom and volumes by 1.7% on average. Its competing phases and elements may have used any of our builds. Put on one zero, their energies agreed within 0.13 meV per atom in nine of ten, but about one magnetic run in fifty ended in another state."}}, "run_times": {"relaxation_and_ground_state": ["The learned potential PET-OMat, first guess at the structure, which DFT may not use (4 atoms): 13 s on 4 vCPUs (AMD EPYC).", "Our DFT code, r²SCAN+rVV10 single point (4 atoms, 64 k-points, spin-polarised): 20 s on 4 vCPUs (Intel Xeon).", "Our DFT code, r²SCAN+rVV10 relaxation, 2 runs (4 atoms): 12 s (64 k-points, 6 steps) and 19 s (338 k-points, 3 steps) on 4 vCPUs (Intel Xeon).", "Our DFT code, r²SCAN+rVV10 single point with band energies, 2 runs (4 atoms, 64 k-points): 7 s (bands at 14 k-points) and 10 s (bands at 49 k-points) on 4 vCPUs (Intel Xeon)."]}}